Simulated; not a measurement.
{"formula": "NaPu4Br10", "space_group": "I4/m", "property": "Bader charges", "method": {"name": "r²SCAN+U (U = 1 eV on Pu), with Bader's analysis of the density", "program": "our DFT code", "known_error": "In our tests on over 100 crystals, our DFT code's and VASP's mean charges of an element differed by 0.01 e in the median, and by about 0.3 e at most, in perchlorates, where our DFT code's match a calculation with all the electrons."}, "notes": ["A Bader charge is not an oxidation state: in a salt it's usually smaller, and in an alloy it also counts how the atoms share the space.", "Our own script averages the atoms' charges, and gives any maximum of the density on a bond between two like atoms of a non-metal or metalloid to those atoms.", "Electrons between the atoms, as in an electride, count as an atom's unless the density has a maximum there.", "The values leave out spin–orbit coupling.", "The remaining notes are on the crystal's structure and ground state.", "In our tests, r²SCAN+U put plutonium's dihalides, Pu₂Cl₅ and Pu₂Br₅ 40 to 110 meV per atom below mixtures of the metal and the trihalide. That is doubtful, since a study of the phase diagram of Pu and PuCl₃ found no lower chloride (Los Alamos report LADC-5728).", "The ground state's moments on plutonium are the spins alone, without the orbital moments that spin–orbit coupling brings. The real moments on plutonium, and their order, may be quite different, and in many such metals they vanish.", "r²SCAN+U can choose the wrong magnetic order, or give one to a crystal that really has none."], "caution": "The crystal's structure or ground state is in some doubt; see the notes after the results.", "values": {"mean_charges_e": {"Na": 0.9, "Pu": 1.66, "Br": -0.75}, "mean_basin_volumes_Å3": {"Na": 10.6, "Pu": 24.2, "Br": 36.3}}, "structure": {"cell": {"a": 11.499, "c": 7.273}, "sites": [["Na", "2a", 0, 0, 0], ["Pu", "8h", 0.2033, 0.3977, 0], ["Br", "4d", 0, 0.5, 0.25], ["Br", "16i", 0.0995, 0.2027, 0.2519]], "relaxed_in": "r²SCAN+U (U = 1 eV on Pu)", "starting_structure": "a calculated one from the Alexandria database"}, "ground_state": {"method": "r²SCAN+U", "program": "our DFT code", "energy_above_hull_meV_per_atom": 0, "magnetic_order": "ferromagnetic", "kind_of_order_is_decided_in_this_method": false}, "notes_on_the_results": {"notes": ["The basins leave out 2% of the cell, where the density is under 0.001 electrons per bohr³.", "The remaining notes are on the crystal's structure and ground state.", "The magnetic order is undecided, since the lowest states are too close to rank with confidence.", "In its magnetic order, a distortion strains the crystal by up to 0.7%, which is averaged out in the structure that is given.", "The ground state's Fermi level lies about 0.1 eV below a gap of about 0.8 eV, with 1 hole between them for every 15 atoms.", "The crystal comes out as a metal with its U, which suits insulators: a U favours moments, and an order of charges or orbitals that would open a gap can be missed."]}, "run_times": {"this_property": ["Our DFT code, r²SCAN+U single point with Bader charges (15 atoms, 252 k-points, spin-polarised): 4.4 min on 16 vCPUs (Intel Xeon)."]}}